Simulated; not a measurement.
{"material": "amorphous Ge₂₂Se₇₈", "family": "infrared chalcogenide glasses", "design": {"base": "Se", "second": "Ge", "second_percent": 22, "third": null, "third_percent": 0, "fourth": null, "fourth_percent": 0}, "nominal_atomic_percent": {"Ge": 22.0, "Se": 78.0}, "method": "One cell of this glass, which learned potentials quenched from the melt and DFT then relaxed. One cell's values scatter about the glass's. The melts were cooled under a load, which was chosen to bring six trial glasses near their measured densities. So fast a quench leaves more disorder than a real glass has, and the composition may really crystallise or unmix. VASP then calculated the cells in r²SCAN+rVV10 at one k-point, without spin. A cell counts as relaxed if no force is over 0.15 eV/Å. A learned potential proposes how the ions follow a strain or a field, and directions in which it slides are pinned. That can leave one cell's modulus a fifth too high. The moduli are Voigt's averages, an upper bound. Neighbours are counted within 0.4 Å of the sum of their covalent radii but not across four-membered rings, and their means are over the atoms. The mean bond length averages each kind of bond's median. The formation energy is from the elements' crystals and molecules, whose runs had their own cutoff and k-meshes, with no correction. The electrons' responses are plain r²SCAN's. The spectrum is of independent electrons on a finer mesh, with the empty bands raised by HSE06's shift. Tauc's line is fitted where α is 100,000 to 400,000 per cm. The index is at 1550 nm, from that spectrum alone. The index leaves out the defects' absorption, below the Tauc gap or under 0.25 eV in r²SCAN. A nearly gapless cell's index can be a fifth from the others'.", "check_against_measurements": {"summary": "Against measurements on chalcogenide films and glasses, this method's mean error, and its root-mean-square error in a change, were: density 3% low and 4% (32 cases, and 1 with no value); Young's modulus 14% low and 20% (32 cases); index 7% high and 11% (18 cases); dielectric constant κ 4% high and 24% (8 cases, and 2 with no value); Tauc gap 22% low and 29% (27 cases). Over amorphous materials of all sorts, they were 1% high and 2% for 50 bond lengths, and 1% high and 13% for 53 coordination numbers. Between like materials the Tauc gap did no better than predicting no change. There were too few cases to judge dielectric constant κ. No formation energy or thermal conductivity was compared.", "properties": {"density": {"bar": "met", "least_change_taken_as_resolved": "10%"}, "Young's modulus": {"bar": "missed, with an error in a change of 20%, against a bar of 13% and 44% for predicting no change", "least_change_taken_as_resolved": "22%"}, "refractive index": {"bar": "missed, with an error in a change of 11%, against a bar of 3.5% and 22% for predicting no change", "least_change_taken_as_resolved": "13%"}, "mean bond length": {"bar": "missed, with an error in a change of 2.7% among films, against a bar of 2% and 22% for predicting no change", "least_change_taken_as_resolved": "4%"}, "mean coordination number": {"bar": "missed, with an error in a change of 13% (15% among films), against a bar of 10% and 69% for predicting no change", "least_change_taken_as_resolved": "17%"}}, "failed": {"Tauc gap, between like materials": "an error in a change of 29%, against a bar of 9% and 24% for predicting no change"}}, "atoms_in_the_cell": {"Ge": 22, "Se": 78}, "density_g_per_cm3": 4.156, "youngs_modulus_gpa": 13.54, "mean_coordination": 2.44, "mean_bond_length_angstrom": 2.379, "formation_energy_ev_per_atom": -0.108, "static_dielectric_constant": 7.754, "refractive_index": 2.467, "tauc_gap_ev": 1.726, "bulk_modulus_gpa": 10.328, "shear_modulus_gpa": 5.283, "electronic_dielectric_constant": 6.06, "hse06_gap_between_levels_at_gamma_ev": 1.996, "failures": [], "structure_from_the_learned_potential": {"cubic_cell_side_angstrom": 14.626, "positions_angstrom": {"Ge": [[14.487, 10.294, 13.64], [7.178, 9.541, 7.547], [0.457, 2.018, 2.742], [2.957, 8.34, 12.945], [7.322, 1.996, 5.013], [8.821, 3.873, 9.373], [8.727, 6.49, 0.677], [4.311, 1.267, 6.645], [6.514, 4.079, 2.112], [2.56, 9.637, 3.484], [12.635, 7.515, 3.884], [1.977, 5.144, 11.464], [9.013, 13.275, 14.396], [11.455, 10.585, 13.294], [4.188, 8.142, 6.273], [12.729, 2.069, 0.382], [13.449, 0.561, 7.964], [10.436, 1.782, 6.825], [6.136, 13.898, 12.351], [9.17, 7.247, 8.795], [12.675, 4.564, 3.161], [3.787, 6.266, 4.01]], "Se": [[10.749, 14.094, 6.168], [0.307, 2.931, 0.574], [1.977, 7.406, 2.927], [10.236, 9.191, 9.686], [10.529, 5.345, 8.539], [6.961, 1.829, 2.674], [10.611, 5.321, 14.336], [1.932, 1.754, 6.536], [12.012, 2.242, 12.757], [3.603, 6.053, 12.888], [9.037, 3.747, 11.726], [13.133, 10.014, 11.7], [12.91, 14.369, 0.778], [5.558, 3.221, 6.063], [11.462, 5.689, 4.86], [8.54, 7.868, 6.608], [8.988, 1.614, 8.696], [12.823, 9.033, 6.814], [6.789, 6.19, 13.944], [14.025, 14.154, 11.271], [2.268, 9.528, 10.979], [4.172, 4.546, 2.428], [9.373, 3.184, 5.244], [8.12, 5.689, 2.854], [8.637, 0.975, 14.08], [5.639, 7.677, 4.424], [14.384, 5.186, 12.289], [7.4, 11.889, 2.54], [12.254, 14.147, 9.729], [5.054, 9.287, 13.594], [9.489, 13.024, 2.076], [4.378, 10.512, 2.176], [13.233, 6.481, 1.847], [3.85, 13.722, 9.547], [4.517, 2.664, 12.337], [5.677, 12.547, 10.417], [2.785, 11.624, 11.933], [3.091, 6.008, 6.287], [5.118, 8.663, 8.367], [2.732, 1.436, 3.239], [9.616, 9.069, 13.148], [11.955, 10.676, 5.404], [4.307, 0.538, 13.322], [7.345, 6.707, 10.208], [14.147, 1.8, 11.869], [2.142, 14.077, 4.344], [6.823, 3.889, 14.392], [8.272, 10.503, 9.477], [1.119, 8.451, 14.437], [7.334, 14.436, 5.863], [1.947, 6.562, 9.482], [12.558, 2.697, 7.363], [6.904, 12.254, 13.899], [10.742, 12.807, 12.822], [1.129, 12.292, 13.544], [13.756, 4.513, 10.117], [14.561, 3.702, 4.304], [9.1, 8.842, 0.828], [14.434, 8.189, 5.282], [5.003, 14.12, 5.206], [1.113, 0.811, 8.594], [0.728, 11.099, 2.991], [12.768, 10.479, 0.645], [4.954, 1.073, 8.898], [8.102, 10.417, 4.176], [13.578, 0.136, 2.996], [13.106, 13.886, 6.025], [2.869, 3.07, 10.663], [8.018, 0.653, 11.836], [6.641, 11.163, 5.934], [10.217, 5.786, 12.127], [14.238, 6.556, 9.062], [5.21, 8.541, 1.185], [2.14, 12.821, 2.302], [6.734, 4.908, 8.83], [11.104, 9.337, 3.635], [11.276, 2.986, 2.065], [2.796, 9.99, 5.821]]}}, "structure_relaxed_by_dft": {"cubic_cell_side_angstrom": 14.58, "positions_angstrom": {"Ge": [[14.373, 10.245, 13.699], [7.223, 9.48, 7.523], [0.399, 1.972, 2.629], [2.976, 8.42, 12.907], [7.316, 1.866, 4.902], [8.853, 3.821, 9.299], [8.861, 6.42, 0.8], [4.295, 1.237, 6.522], [6.511, 4.011, 2.08], [2.516, 9.571, 3.55], [12.617, 7.462, 3.903], [2.113, 5.271, 11.328], [8.934, 13.307, 14.35], [11.302, 10.593, 13.452], [4.223, 8.091, 6.312], [12.621, 2.088, 0.237], [13.492, 0.468, 7.861], [10.427, 1.64, 6.814], [6.084, 13.991, 12.305], [9.253, 7.164, 8.682], [12.593, 4.533, 3.07], [3.836, 6.194, 4.042]], "Se": [[10.769, 13.842, 6.449], [0.267, 2.927, 0.478], [2.028, 7.331, 2.946], [10.335, 9.117, 9.53], [10.581, 5.233, 8.389], [6.927, 1.732, 2.563], [10.799, 5.638, 14.131], [1.952, 1.879, 6.487], [12.015, 2.32, 12.535], [3.738, 6.161, 12.767], [8.971, 3.837, 11.671], [12.923, 9.891, 11.832], [12.755, 14.339, 0.68], [5.598, 3.171, 5.957], [11.37, 5.638, 4.789], [8.535, 7.81, 6.519], [8.975, 1.532, 8.68], [12.776, 8.645, 6.976], [6.891, 6.296, 14.034], [13.953, 13.977, 11.193], [2.251, 9.685, 10.993], [4.176, 4.502, 2.426], [9.429, 2.955, 5.125], [8.159, 5.513, 2.933], [8.635, 1.067, 14.025], [5.668, 7.63, 4.453], [14.52, 5.009, 12.241], [7.388, 11.858, 2.525], [12.25, 13.968, 9.566], [5.037, 9.412, 13.616], [9.481, 13.005, 2.053], [4.296, 10.559, 2.279], [13.227, 6.485, 1.829], [3.826, 13.717, 9.528], [4.69, 2.85, 11.939], [5.619, 12.527, 10.446], [2.739, 11.741, 12.041], [3.153, 5.925, 6.324], [5.155, 8.669, 8.404], [2.66, 1.29, 3.111], [9.186, 9.484, 13.68], [11.923, 10.437, 5.76], [4.264, 0.818, 13.073], [7.409, 6.64, 10.098], [14.143, 1.677, 11.727], [1.955, 13.998, 4.318], [6.821, 3.969, 14.307], [8.343, 10.391, 9.468], [1.145, 8.442, 14.429], [7.254, 14.236, 5.705], [1.868, 6.816, 9.459], [12.53, 2.598, 7.295], [6.742, 12.408, 13.965], [10.582, 12.733, 12.706], [0.996, 12.291, 13.63], [13.834, 4.471, 10.052], [14.474, 3.637, 4.222], [9.182, 8.736, 1.319], [14.416, 7.983, 5.366], [4.932, 13.998, 5.108], [1.174, 0.876, 8.528], [0.563, 10.915, 3.158], [12.7, 10.53, 0.796], [5.008, 1.028, 8.757], [8.048, 10.352, 4.156], [13.369, 0.196, 2.907], [13.061, 13.738, 5.926], [3.054, 3.314, 10.305], [8.037, 0.695, 11.778], [6.505, 11.008, 5.887], [9.94, 6.002, 12.038], [14.092, 6.626, 9.178], [5.21, 8.639, 1.238], [1.785, 12.696, 2.293], [6.774, 4.862, 8.702], [11.114, 9.334, 3.823], [11.175, 3.026, 1.901], [2.785, 9.915, 5.882]]}}, "run_times": ["melt and quench on a learned NEP in LAMMPS, and an anneal on PET-MAD-S 1.6, 6 runs (100 atoms): 655 to 1,110 s each on 4 vCPUs (AMD EPYC, Intel Xeon).", "r²SCAN+rVV10 relaxation in VASP, 6 runs (100 atoms): 579 to 5,581 s each on 16 vCPUs (AMD EPYC, Intel Xeon).", "r²SCAN response to a field in VASP, 4 runs (100 atoms): 1,027 to 1,499 s each on 16 vCPUs (AMD EPYC, Intel Xeon).", "r²SCAN+rVV10 force constants in VASP, 4 runs (100 atoms): 448 to 564 s each on 16 vCPUs (Intel Xeon).", "r²SCAN+rVV10 elastic constants in VASP, 5 runs (100 atoms): 646 to 881 s each on 16 vCPUs (AMD EPYC, Intel Xeon).", "HSE06 levels in VASP, 4 runs (100 atoms): 151 to 216 s each on 16 vCPUs (AMD EPYC, Intel Xeon).", "r²SCAN optical spectrum in VASP, 4 runs (100 atoms): 406 to 620 s each on 16 vCPUs (AMD EPYC, Intel Xeon)."]}